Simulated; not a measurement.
{"formula": "Tl3NbSe4", "space_group": "I-43m", "property": "Pockels effect", "method": {"name": "r²SCAN perturbation theory for χ⁽²⁾, the Raman tensors and the Born charges, and r²SCAN+rVV10 finite displacements for the vibrations at Γ, in a clamped cell at 0 K and at low optical frequency", "program": "The DFT code, with our own scripts for combining those by Veithen, Gonze and Ghosez's formula", "known_error": "In our tests on ten bulk crystals with gaps over 1.5 eV in r²SCAN, a main entry was typically 16% from the measured one and 0.6 to 1.3 times it, but three or four times off against films of AlN and GaN, and other entries were rougher."}, "notes": ["r is in Voigt's notation, with x, y and z along a, b and c. Symmetry gives the entries that aren't listed, and all change sign in the inverted crystal.", "Each largest value is over all polarisations of the light and directions of the field. The field's sense, which isn't given, is the one that makes r positive, and its parts' signs follow that.", "A field E changes the refractive index n by −n³rE/2.", "A direction in square brackets is a lattice vector's.", "The tests that give the known error had no compound of Tl.", "The values leave out spin–orbit coupling.", "The remaining notes are on the crystal's structure and ground state.", "The gap in r²SCAN+rVV10 is typically 20 to 30% too narrow, by our tests.", "With spin–orbit coupling a gap in r²SCAN+rVV10 is usually too narrow, so it needn't be nearer the real one than the gap without."], "values": {"largest_r_pm_per_V": 1.4, "largest_n3r_pm_per_V": 29.7, "largest_n3r_over_the_permittivity_along_the_field_pm_per_V": 1.6, "of_the_largest_r": {"light_polarised": "along [111]", "field": "along [111]", "electrons_part_pm_per_V": 1.44, "ions_part_pm_per_V": -0.04, "clamped_permittivity_along_the_field": 18.5, "vibrations_that_give_most": [{"frequency_cm-1": 32, "part_pm_per_V": -0.45, "kinetic_energy": "89% on Tl"}, {"frequency_cm-1": 314, "part_pm_per_V": 0.35, "kinetic_energy": "61% on Nb and 39% on Se"}, {"frequency_cm-1": 105, "part_pm_per_V": 0.15, "kinetic_energy": "87% on Se and 12% on Nb"}]}, "r_pm_per_V": {"r41": -1.21}, "electrons_parts_pm_per_V": {"r41": -1.25}, "ions_parts_pm_per_V": {"r41": 0.04}, "refractive_index": 2.769}, "structure": {"cell": {"a": 7.858}, "sites": [["Tl", "6b", 0, 0.5, 0.5], ["Nb", "2a", 0, 0, 0], ["Se", "8c", 0.1768, 0.1768, 0.1768]], "relaxed_in": "r²SCAN+rVV10", "starting_structure": "a calculated one from the Materials Project"}, "ground_state": {"method": "r²SCAN+rVV10", "program": "dft", "energy_above_hull_meV_per_atom": 0, "magnetic_order": "none"}, "notes_on_the_results": {"notes": ["The electrons' response keeps r²SCAN's own gap, which is about 2.2 eV on its k-mesh, though a mesh can miss the band edges. The cell is clamped, as above its acoustic resonances, so the part that a piezoelectric strain adds is left out.", "The product n³r is largest for about the same light and field as r.", "The ratio of n³r to the clamped permittivity along the field is largest for about the same light and field as r."]}, "run_times": {"this_property": ["r²SCAN DFPT Raman tensors and χ⁽²⁾ with their ground state (8 atoms, 4×4×4 k-mesh, 6×6×6 k-mesh for the density and further k-points of its own for the field's response): 34 s on 16 vCPUs (AMD EPYC).", "r²SCAN+rVV10 finite-difference Γ-point phonons with their ground state (8 atoms, 4×4×4 k-mesh): 93 s on 4 vCPUs (Intel Xeon Platinum 8375C).", "r²SCAN DFPT permittivity and Born charges with their ground state (8 atoms, 4×4×4 k-mesh, further k-points of its own for the field's response): 64 s on 4 vCPUs (Intel Xeon Platinum 8223CL).", "Together these used 20 vCPU-minutes."]}}